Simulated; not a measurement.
{"formula": "Sc5O2", "space_group": "C2/c", "property": "relaxed structure and formation energy", "method": {"name": "r²SCAN", "program": "dft", "known_error": "On compounds other than oxides and halides in our tests, it missed measured formation enthalpies by 0.06 eV per atom and volumes by 1.6% on average. Its competing phases and elements may have used any of our builds. Put on one zero, their energies agreed within 0.13 meV per atom in nine of ten, but about one magnetic run in fifty ended in another state."}, "notes": ["A learned potential took the relaxation's first steps, and DFT finished it. No distortion of lower symmetry was looked for, except any that an order of spins or orbitals brings, so the crystal may be unstable against one.", "The hull is built from a list of measured and predicted phases of these elements, in the same method. Most of those were relaxed by a learned potential and then loosely by DFT, which in a few left the potential's cell as it was.", "In our tests the cohesive energies of 22 transition metals missed by 0.4 eV per atom on average, and a compound carries its elements' errors in proportion.", "The states at the Fermi level are averaged over about 0.1 eV.", "A label such as Sc1 counts that element's sites, in the structure's order.", "The formation energy is relative to hcp Sc (ferromagnetic in r²SCAN, unlike the real metal; the moments lower that metal by about 40 meV per Sc atom) and O₂ molecules.", "Our list of phases has no other structure of this formula, so none was compared.", "r²SCAN can give a metal moments that are too large, or that the real one lacks, and can choose the wrong order."], "caution": "Some of these results are doubtful; see the notes after them.", "structure": {"cell": {"a": 14.182, "b": 5.508, "c": 6.204, "beta": 105.04}, "sites": [["Sc", "4e", 0, 0.0914, 0.25], ["Sc", "8f", 0.1009, 0.4248, 0.9703], ["Sc", "8f", 0.2021, 0.0725, 0.6399], ["O", "8f", 0.1529, 0.2435, 0.3087]], "relaxed_in": "r²SCAN", "before_relaxation": {"source": "a calculated one from the Alexandria database", "space_group": "C2/c", "cell": {"a": 14.289, "b": 5.569, "c": 6.142, "beta": 104.65}, "sites": [["Sc", "4e", 0, 0.0939, 0.25], ["Sc", "8f", 0.1023, 0.4266, 0.9634], ["Sc", "8f", 0.2025, 0.0681, 0.6387], ["O", "8f", 0.1515, 0.2466, 0.3052]]}}, "values": {"formation_energy_eV_per_atom": -1.79, "energy_above_hull_meV_per_atom": 47, "cohesive_energy_eV_per_atom": 5.48, "band_gap_eV": 0.0, "states_at_fermi_level_per_eV_per_atom": 0.17, "unenhanced_sommerfeld_coefficient_mJ_per_K2_per_mol_of_atoms": 0.4, "density_g_per_cm3": 3.64, "volume_Å3_per_atom": 16.71, "magnetic_order": "antiferromagnetic", "kind_of_order_is_decided_in_this_method": true, "net_moment_μB_per_formula_unit": 0.0, "dimensions_of_bonding": 3, "is_polar": false, "nearest_neighbours_Å": {"Sc–O": 2.2}, "neighbours": {"Sc1": "2 O at 2.26 Å (137° apart) and 12 Sc at 3.12 to 3.31 Å", "Sc2": "2 O at 2.27 and 2.30 Å (134° apart) and 12 Sc at 3.09 to 3.41 Å", "Sc3": "3 O (1 at 2.20, 1 at 2.23 and 1 at 2.24 Å) and 12 Sc at 3.14 to 3.40 Å", "O": "6 Sc at 2.20 to 2.30 Å [OSc₆ octahedron]"}, "lowest_mixture_of_other_formulas": [{"formula": "Sc", "share_of_atoms": 0.524}, {"formula": "Sc2O3", "space_group": "Ia-3", "share_of_atoms": 0.476, "formation_energy_eV_per_atom": -3.857, "structure_is_from": "the Materials Project"}], "energy_above_that_mixture_meV_per_atom": 47}, "notes_on_the_results": {"notes": ["Through their 2 O, Sc1 and Sc2 each share corners with 10 Sc (Sc–O–Sc 87 to 179°). Through its 3 O, Sc3 shares an edge with 1 Sc, and corners with 13 Sc (Sc–O–Sc 88 to 179°).", "The relaxed crystal is itself among the listed phases, one from Alexandria.", "Against the structure on which the magnetic orders were first compared, the lowest one's relaxation strains the crystal by up to 1.4% and shifts atoms by up to 0.07 Å.", "It has no gap, as the valence and conduction bands overlap, by at least 0.27 eV.", "Its bands, in r²SCAN, touch or overlap only slightly, and that functional can close a real gap."]}, "run_times": {"relaxation_and_ground_state": ["The learned potential PET-MAD, first guess at the structure, which DFT may not use (14 atoms): 12 s on 4 vCPUs (AMD EPYC).", "r²SCAN single point, 15 runs: from 31 s (14 atoms, 162 k-points, light settings) to 9.9 min (14 atoms, 162 k-points, spin-polarised, light settings) on 4 vCPUs, summing to 37 min.", "r²SCAN single point, 61 runs (spin-polarised): from 15 s to 1.7 min (both of those: 14 atoms, 162 k-points, light settings) on 16 vCPUs, summing to 41 min.", "r²SCAN single point, 7 runs (14 atoms, spin-polarised): from 4 s (162 k-points, light settings) to 5 s (420 k-points) on one H100 GPU, summing to 30 s.", "r²SCAN relaxation, 2 runs (14 atoms, 200 k-points, spin-polarised, 5 steps): 37 to 45 s each on 16 vCPUs (AMD EPYC).", "r²SCAN relaxation (14 atoms, 200 k-points, spin-polarised, 7 steps): 6.4 min on 4 vCPUs (Intel Xeon Platinum 8375C).", "r²SCAN single point (14 atoms, 162 k-points, spin-polarised, light settings): 4.2 min on 16 vCPUs (AMD EPYC).", "r²SCAN single point with band energies (14 atoms, 420 k-points, bands at 466 k-points, spin-polarised): 3.0 min on 16 vCPUs (AMD EPYC).", "r²SCAN single point with band energies (14 atoms, 420 k-points, bands at 45 k-points, spin-polarised): 5 s on one H100 GPU.", "r²SCAN single point with band energies (14 atoms, 420 k-points, bands at 30 k-points, spin-polarised): 2.4 min on 4 vCPUs (AMD EPYC 9R45).", "Together these used 16 vCPU-hours and 35 s of an H100."]}}